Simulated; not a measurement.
{"formula": "YFe5Ga7", "space_group": "Imm2", "property": "relaxed structure and formation energy", "method": {"name": "r²SCAN", "program": "dft", "known_error": "On magnetic metals in our tests, it missed measured formation enthalpies by 0.08 eV per atom and volumes by 2% on average. Its competing phases and elements may have used any of our builds. Put on one zero, their energies agreed within 0.13 meV per atom in nine of ten, but about one magnetic run in fifty ended in another state."}, "notes": ["A learned potential took the relaxation's first steps, and DFT finished it. No distortion of lower symmetry was looked for, except any that an order of spins or orbitals brings, so the crystal may be unstable against one.", "The hull is built from a list of measured and predicted phases of these elements, in the same method. Most of those were relaxed by a learned potential and then loosely by DFT, which in a few left the potential's cell as it was.", "In our tests the cohesive energies of 22 transition metals missed by 0.4 eV per atom on average, and a compound carries its elements' errors in proportion.", "The states at the Fermi level are averaged over about 0.1 eV.", "A label such as Fe1 counts that element's sites, in the structure's order.", "The formation energy is relative to hcp Y (ferromagnetic in r²SCAN, unlike the real metal; the moments lower that metal by about 40 meV per Y atom), ferromagnetic bcc Fe and α-Ga.", "Our list of phases has no other structure of this formula, so none was compared.", "r²SCAN puts the magnetic metals Cr, Fe and Co too low in energy beside many of their compounds, so one that has been made can seem unstable, most of all where that element is among its competing phases. In our tests, the formation energies of CoSb, Co₂P, Zr₂Co, HfCo₂, FeGe, FeSi and Cr₃Si lay about 0.1 to 0.2 eV per atom above measured ones, but those of Pt's alloys with Cr or Fe (CrPt₃, FePt, FePt₃ and Fe₃Pt) lay about as far below.", "r²SCAN can give a metal moments that are too large, or that the real one lacks, and can choose the wrong order."], "structure": {"cell": {"a": 5.05, "b": 8.661, "c": 8.686}, "sites": [["Y", "2a", 0, 0, 0], ["Fe", "2b", 0, 0.5, 0.2618], ["Fe", "8e", 0.2481, 0.2498, 0.7534], ["Ga", "2a", 0, 0, 0.3405], ["Ga", "2a", 0, 0, 0.6696], ["Ga", "2b", 0, 0.5, 0.7338], ["Ga", "4d", 0, 0.2924, 0.4972], ["Ga", "4d", 0, 0.3418, 0.01]], "relaxed_in": "r²SCAN", "before_relaxation": {"source": "a calculated one from the Alexandria database", "space_group": "Imm2", "cell": {"a": 5.061, "b": 8.677, "c": 8.642}, "sites": [["Y", "2a", 0, 0, 0], ["Fe", "2b", 0, 0.5, 0.263], ["Fe", "8e", 0.2462, 0.2508, 0.7548], ["Ga", "2a", 0, 0, 0.3438], ["Ga", "2a", 0, 0, 0.6689], ["Ga", "2b", 0, 0.5, 0.7339], ["Ga", "4d", 0, 0.2965, 0.4971], ["Ga", "4d", 0, 0.3397, 0.0125]]}}, "values": {"formation_energy_eV_per_atom": -0.271, "energy_above_hull_meV_per_atom": 0, "cohesive_energy_eV_per_atom": 3.91, "band_gap_eV": 0.0, "states_at_fermi_level_per_eV_per_atom": 0.42, "unenhanced_sommerfeld_coefficient_mJ_per_K2_per_mol_of_atoms": 0.99, "density_g_per_cm3": 7.48, "volume_Å3_per_atom": 14.61, "magnetic_order": "ferromagnetic", "kind_of_order_is_decided_in_this_method": true, "net_moment_μB_per_formula_unit": 11.6, "dimensions_of_bonding": 3, "is_polar": true, "nearest_neighbours_Å": {"Fe–Ga": 2.5, "Fe–Fe": 2.51, "Y–Ga": 2.87}, "neighbours": {"Y": "10 Ga at 2.87 to 3.24 Å and 10 Fe (2 at 3.26, 4 at 3.29 and 4 at 3.34 Å)", "Fe1": "4 Fe at 2.51 Å, 6 Ga (2 at 2.58, 2 at 2.65 and 2 at 2.72 Å) and 2 Y at 3.26 Å [distorted icosahedron]", "Fe2": "7 Ga at 2.50 to 2.68 Å, 3 Fe (2 at 2.51 and 1 at 2.54 Å) and 2 Y at 3.29 and 3.34 Å [icosahedron]", "Ga1": "4 Fe at 2.62 Å, 9 Ga (5 at 2.69 to 2.87 and 4 at 3.23 Å) and 1 Y at 2.96 Å", "Ga2": "6 Fe (4 at 2.60 and 2 at 2.65 Å), 7 Ga (1 at 2.86, 2 at 2.94 and 4 at 3.19 Å) and 1 Y at 2.87 Å", "Ga3": "4 Fe at 2.51 Å, 6 Ga (2 at 2.69, 2 at 2.73 and 2 at 2.76 Å) and 2 Y at 3.24 Å [distorted icosahedron]", "Ga4": "5 Fe (2 at 2.50, 2 at 2.58 and 1 at 2.72 Å), 5 Ga at 2.73 to 2.94 Å and 2 Y at 3.10 Å", "Ga5": "5 Fe (1 at 2.58, 2 at 2.59 and 2 at 2.68 Å), 8 Ga (4 at 2.74 to 2.78 and 4 at 3.19 to 3.23 Å) and 1 Y at 2.96 Å"}, "lowest_mixture_of_other_formulas": [{"formula": "YFe6Ga6", "space_group": "Immm", "share_of_atoms": 0.714, "formation_energy_eV_per_atom": -0.277, "structure_is_from": "the Materials Project"}, {"formula": "FeGa3", "space_group": "P4_2/mnm", "share_of_atoms": 0.22, "formation_energy_eV_per_atom": -0.103, "structure_is_from": "the Materials Project"}, {"formula": "YGa2", "space_group": "P6/mmm", "share_of_atoms": 0.066, "formation_energy_eV_per_atom": -0.773, "structure_is_from": "the Materials Project"}], "energy_above_that_mixture_meV_per_atom": 0}, "notes_on_the_results": {"notes": ["The relaxed crystal is itself among the listed phases, one from Alexandria."]}, "run_times": {"relaxation_and_ground_state": ["The learned potential PET-OMat, first guess at the structure, which DFT may not use (13 atoms): 9 s on 4 vCPUs (AMD EPYC).", "r²SCAN single point, 2 runs (13 atoms): 18 s (45 k-points, spin-polarised) and 21 s (256 k-points, light settings) on 4 vCPUs (AMD EPYC).", "r²SCAN single point, 18 runs (spin-polarised): from 16 s (13 atoms, 256 k-points, light settings) to 3.0 min (52 atoms, 144 k-points) on 16 vCPUs (AMD EPYC), summing to 15 min.", "r²SCAN relaxation, 5 runs (spin-polarised): from 31 s (13 atoms, 180 k-points, 6 steps) to 1.9 min (52 atoms, 60 k-points, 5 steps) on 16 vCPUs (AMD EPYC), summing to 5.3 min.", "r²SCAN single point with band energies (13 atoms, 576 k-points, bands at 228 k-points, spin-polarised): 59 s on 16 vCPUs (AMD EPYC).", "Together these used 5.7 vCPU-hours."]}}